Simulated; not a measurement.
{"material": "amorphous SiO₂/largely crystalline HfO₂ with an oxide layer of Ca", "family": "dipole layers between amorphous silica and largely crystalline hafnia", "design": {"dopant": "Ca", "codopant": null, "share": 50}, "added_cations_1e14_per_cm2": {"Ca": 7.26}, "method": "Learned potentials made this structure. NEP89 quenched the two films, and PET-MAD relaxed them, and then, with every mass set to 25 u, melted the middle of the stack at 5000 K, held it at 3200 K for 4.5 ps, cooled it to 1400 K in 9 ps and then to 100 K, and relaxed it. r²SCAN at 500 eV (PAW, Γ point, dipole correction) then relaxed it for up to 12 steps, towards 0.12 eV/Å. Atoms tagged 0 stayed where the potentials put them, and those tagged 2 moved as one body. The undoped stacks' and crystalline oxides' values were calculated beforehand in the DFT code, with the same PAW files. A threshold shift is the vacuum step of a blank, which is the same stack with a layer of HfO₂, less this stack's.", "check_against_measurements": "This method missed its check: for six elements, differences between mean shifts were 0.32 V off, where 0.25 was allowed and predicting no change gives 0.44. That supports a large change's direction, and not its size. The other quantities are unchecked. No measured shift was compared for Ca.", "limits": "There is no silicon channel, gate metal or fixed charge, and the layer was put at the interface by hand. The potentials have no explicit long-range electrostatics. PET-MAD's energies favour large dipoles more than r²SCAN's do, so it probably exaggerates differences between layers. The slab's free faces can set its gap. The melt's height is fixed by an assumed volume for each oxide, which the added thickness mostly repeats.", "note": "This is one small glass. Its step scatters from glass to glass by 0.6 to 1.2 V, depending on the layer, so only the mean of many is a prediction. A state's shares are as the DFT code divides it among the atoms, and another division would give other shares.", "zero_of_the_shifts": "The blank only adds HfO₂ to HfO₂, which should shift nothing, yet its vacuum step lies 0.26 ± 0.05 V from that of the stack with no layer, for an unknown cause. So the zero of these shifts is unsure by about that much, and those from the blank were mostly more negative than the measured ones.", "threshold_shift_of_all_cells_V": {"mean": -0.842, "standard_error": 0.079, "cells": 128, "mean_from_the_stack_with_no_layer": -0.578}, "r2SCAN": {"vacuum_step_hafnia_less_silica_eV": -0.63, "slab_gap_eV": 3.866, "highest_filled_state_shares": {"Si": 0.0, "O": 0.95, "Hf": 0.05, "Ca": 0.01}, "lowest_empty_state_shares": {"Si": 0.11, "O": 0.57, "Hf": 0.21, "Ca": 0.11}, "threshold_shift_V": -0.91, "largest_force_left_eV_per_angstrom": 0.113, "dopants": {"Ca": {"effective_coordination_number": 4.69, "oxygen_bond_angstrom": 2.362, "share_of_its_oxygens_on_Si": 0.48, "share_of_its_oxygens_on_Hf": 0.76}}, "Si_O_Si_bridges": 41, "oxygens_on_one_Si": 14, "O_O_bonds": 0}, "structure_from_the_learned_potentials": {"cell_angstrom": [10.5, 10.5, 29.0], "elements": "Si O Si O O O O Si Si Si O Si Si O O O O O Si O O O Si Si O O Si O O Si Si O Si O O O O O Si O O Si O O O O O Si Si O O O O Si Si O O O O O O Si Si O O O O Si O Si O O O Hf Hf O Hf Hf O Hf Hf O O O O O O O O O Hf Hf Hf O O O O O O O Hf Hf Hf Hf O O O O Hf O O O Hf O O Hf O O O O O Hf O O O O O Hf O O O O Hf O Hf Hf Hf Hf O O O O O Hf O Ca Ca O O Ca Ca O Ca O O Ca O Ca Ca O", "tags": "1111100100001101100111010101011000010011100001010010110000011100101110112221112112112111112221111212111212121111121222121121221211121111121112211111111111111111", "positions_angstrom": [[6.389, 6.979, 9.655], [2.837, 9.017, 12.287], [5.015, 5.025, 11.122], [4.76, 9.896, 10.923], [7.094, 0.324, 9.763], [4.228, 0.771, 6.099], [3.615, 0.023, 8.453], [10.118, 6.115, 10.166], [8.544, 1.323, 6.215], [1.654, 8.799, 6.719], [7.317, 7.693, 6.196], [6.32, 3.353, 6.251], [1.0, 5.486, 12.738], [7.62, 2.898, 9.821], [10.498, 6.438, 8.64], [6.103, 6.273, 11.122], [1.323, 7.025, 13.204], [3.289, 8.769, 6.55], [4.272, 9.977, 7.068], [7.248, 8.249, 10.152], [2.014, 8.939, 14.769], [10.077, 5.209, 13.487], [1.027, 1.058, 5.93], [6.093, 2.932, 9.307], [3.034, 5.487, 8.116], [5.132, 1.871, 10.088], [7.544, 6.204, 6.838], [2.846, 8.014, 9.894], [8.376, 9.32, 8.079], [5.887, 0.636, 10.825], [8.525, 3.632, 10.959], [3.107, 3.1, 7.225], [0.102, 6.146, 7.06], [7.594, 2.522, 5.666], [7.888, 10.376, 5.799], [8.966, 5.024, 10.23], [9.104, 5.886, 6.532], [1.35, 9.315, 8.261], [4.219, 0.927, 15.404], [9.417, 10.07, 10.238], [0.818, 5.55, 11.11], [2.081, 4.222, 7.76], [1.308, 1.248, 7.536], [0.946, 4.78, 6.753], [2.177, 1.953, 5.152], [6.464, 1.088, 12.273], [8.712, 1.345, 7.859], [8.597, 8.742, 10.89], [7.343, 9.203, 6.799], [6.665, 4.953, 6.258], [9.724, 2.67, 11.442], [1.139, 9.95, 5.672], [8.21, 9.117, 12.399], [3.492, 6.555, 9.331], [8.544, 0.18, 8.983], [5.803, 9.532, 7.191], [6.145, 2.661, 7.729], [0.892, 7.412, 6.41], [7.179, 6.339, 8.417], [7.545, 4.013, 12.161], [1.455, 3.629, 9.108], [3.18, 9.39, 10.737], [2.012, 0.276, 8.647], [4.918, 3.121, 5.414], [3.574, 5.709, 10.74], [10.025, 1.533, 5.57], [2.116, 0.18, 10.315], [2.546, 8.05, 13.548], [5.409, 4.328, 9.702], [3.613, 2.255, 5.925], [4.945, 7.187, 8.956], [9.655, 7.493, 10.95], [2.041, 9.651, 21.999], [9.047, 7.98, 23.13], [0.308, 5.543, 21.521], [0.266, 6.656, 19.398], [9.046, 2.65, 20.911], [7.152, 5.966, 16.116], [9.057, 4.554, 22.027], [3.59, 0.306, 18.711], [5.571, 7.085, 18.807], [7.298, 6.735, 23.257], [3.824, 3.57, 20.477], [7.361, 1.141, 20.804], [5.546, 1.588, 22.704], [5.347, 7.573, 16.794], [9.312, 9.61, 18.59], [8.804, 4.817, 15.936], [4.21, 1.369, 17.006], [8.157, 2.496, 14.34], [3.788, 0.252, 22.536], [7.29, 0.252, 22.548], [5.545, 7.988, 23.123], [6.12, 5.351, 17.715], [7.175, 0.614, 16.964], [9.769, 9.561, 14.807], [6.945, 8.803, 19.018], [3.8, 9.174, 23.84], [4.036, 8.786, 18.652], [9.048, 1.584, 22.72], [0.219, 0.558, 18.756], [0.871, 0.166, 15.208], [3.52, 8.435, 16.376], [3.808, 5.547, 21.52], [3.775, 6.315, 19.564], [2.047, 1.588, 22.702], [7.349, 6.317, 19.656], [2.036, 7.081, 21.323], [9.829, 3.549, 14.705], [3.564, 0.973, 20.682], [3.559, 3.948, 16.52], [0.772, 3.824, 16.133], [2.053, 2.661, 20.924], [5.558, 4.56, 22.016], [0.375, 1.145, 16.838], [0.287, 0.25, 22.547], [5.538, 7.08, 21.317], [3.798, 6.733, 23.26], [7.388, 7.534, 14.791], [0.293, 9.17, 23.848], [2.076, 1.914, 18.739], [6.43, 3.096, 13.54], [7.287, 9.173, 23.848], [2.545, 10.078, 16.955], [2.057, 4.558, 22.018], [0.298, 6.729, 23.266], [7.292, 3.624, 20.452], [7.313, 5.544, 21.519], [0.314, 3.72, 20.395], [1.623, 9.627, 19.318], [2.037, 4.352, 13.086], [5.547, 9.653, 21.988], [7.359, 0.369, 18.828], [6.163, 4.589, 14.944], [2.232, 2.603, 16.751], [8.78, 7.703, 19.269], [5.588, 2.613, 20.914], [2.044, 7.983, 23.128], [5.514, 1.405, 19.129], [8.666, 7.104, 17.355], [0.356, 1.189, 20.741], [9.051, 7.077, 21.322], [9.041, 9.647, 22.002], [2.168, 7.685, 19.259], [9.024, 1.724, 19.018], [8.104, 9.196, 16.317], [1.451, 3.033, 11.13], [0.19, 1.697, 14.088], [4.638, 9.895, 15.092], [9.353, 7.603, 13.666], [3.833, 4.881, 14.494], [4.887, 4.164, 12.457], [0.114, 5.77, 17.208], [2.129, 7.204, 17.276], [5.192, 2.018, 14.736], [5.693, 3.127, 17.022], [2.671, 1.417, 15.036], [5.867, 8.61, 13.529], [8.918, 0.868, 12.857], [3.842, 7.3, 14.181]]}, "structure_after_r2SCAN": {"cell_angstrom": [10.5, 10.5, 29.0], "elements": "Si O Si O O O O Si Si Si O Si Si O O O O O Si O O O Si Si O O Si O O Si Si O Si O O O O O Si O O Si O O O O O Si Si O O O O Si Si O O O O O O Si Si O O O O Si O Si O O O Hf Hf O Hf Hf O Hf Hf O O O O O O O O O Hf Hf Hf O O O O O O O Hf Hf Hf Hf O O O O Hf O O O Hf O O Hf O O O O O Hf O O O O O Hf O O O O Hf O Hf Hf Hf Hf O O O O O Hf O Ca Ca O O Ca Ca O Ca O O Ca O Ca Ca O", "tags": "1111100100001101100111010101011000010011100001010010110000011100101110112221112112112111112221111212111212121111121222121121221211121111121112211111111111111111", "positions_angstrom": [[6.375, 6.989, 9.639], [2.791, 9.033, 12.235], [4.995, 5.037, 11.095], [4.757, 9.885, 10.905], [7.083, 0.322, 9.738], [4.228, 0.771, 6.099], [3.615, 0.023, 8.453], [10.094, 6.103, 10.152], [8.544, 1.323, 6.215], [1.654, 8.799, 6.719], [7.317, 7.693, 6.196], [6.32, 3.353, 6.251], [0.97, 5.486, 12.694], [7.593, 2.89, 9.801], [10.498, 6.438, 8.64], [6.085, 6.279, 11.097], [1.286, 7.028, 13.152], [3.289, 8.769, 6.55], [4.272, 9.977, 7.068], [7.225, 8.263, 10.122], [1.964, 8.947, 14.692], [10.034, 5.218, 13.405], [1.027, 1.058, 5.93], [6.068, 2.934, 9.305], [3.034, 5.487, 8.116], [5.113, 1.864, 10.075], [7.544, 6.204, 6.838], [2.844, 8.029, 9.854], [8.376, 9.32, 8.079], [5.88, 0.629, 10.802], [8.509, 3.626, 10.924], [3.107, 3.1, 7.225], [0.102, 6.146, 7.06], [7.594, 2.522, 5.666], [7.888, 10.376, 5.799], [8.948, 5.008, 10.181], [9.104, 5.886, 6.532], [1.35, 9.315, 8.261], [4.165, 0.949, 15.306], [9.409, 10.066, 10.234], [0.808, 5.533, 11.068], [2.081, 4.222, 7.76], [1.308, 1.248, 7.536], [0.946, 4.78, 6.753], [2.177, 1.953, 5.152], [6.456, 1.074, 12.245], [8.712, 1.345, 7.859], [8.576, 8.735, 10.873], [7.343, 9.203, 6.799], [6.665, 4.953, 6.258], [9.7, 2.66, 11.402], [1.139, 9.95, 5.672], [8.169, 9.111, 12.37], [3.482, 6.569, 9.314], [8.544, 0.18, 8.983], [5.803, 9.532, 7.191], [6.145, 2.661, 7.729], [0.892, 7.412, 6.41], [7.179, 6.339, 8.417], [7.529, 4.02, 12.119], [1.463, 3.607, 9.094], [3.175, 9.399, 10.702], [2.012, 0.276, 8.647], [4.918, 3.121, 5.414], [3.563, 5.736, 10.725], [10.025, 1.533, 5.57], [2.117, 0.198, 10.302], [2.506, 8.055, 13.484], [5.378, 4.33, 9.68], [3.613, 2.255, 5.925], [4.937, 7.189, 8.926], [9.623, 7.477, 10.932], [1.975, 9.686, 21.874], [8.981, 8.014, 23.004], [0.242, 5.578, 21.396], [0.204, 6.695, 19.282], [8.978, 2.69, 20.794], [7.094, 6.013, 16.03], [8.99, 4.588, 21.902], [3.526, 0.353, 18.594], [5.507, 7.126, 18.708], [7.231, 6.769, 23.132], [3.755, 3.608, 20.358], [7.289, 1.196, 20.69], [5.479, 1.622, 22.579], [5.311, 7.606, 16.686], [9.244, 9.649, 18.492], [8.751, 4.868, 15.812], [4.151, 1.405, 16.898], [8.123, 2.495, 14.31], [3.722, 0.287, 22.411], [7.223, 0.286, 22.423], [5.478, 8.023, 22.998], [6.053, 5.394, 17.616], [7.092, 0.622, 16.864], [9.736, 9.592, 14.709], [6.885, 8.842, 18.926], [3.733, 9.209, 23.714], [3.967, 8.825, 18.518], [8.981, 1.618, 22.594], [0.15, 0.595, 18.649], [0.841, 0.189, 15.123], [3.471, 8.473, 16.292], [3.741, 5.581, 21.394], [3.71, 6.355, 19.438], [1.98, 1.622, 22.576], [7.284, 6.36, 19.538], [1.97, 7.115, 21.198], [9.786, 3.567, 14.631], [3.512, 1.012, 20.563], [3.5, 3.975, 16.421], [0.699, 3.844, 16.067], [1.986, 2.7, 20.807], [5.492, 4.595, 21.891], [0.311, 1.163, 16.733], [0.22, 0.284, 22.422], [5.472, 7.114, 21.192], [3.731, 6.767, 23.135], [7.332, 7.57, 14.703], [0.227, 9.204, 23.723], [2.011, 1.953, 18.626], [6.416, 3.105, 13.505], [7.22, 9.207, 23.723], [2.487, 10.128, 16.833], [1.99, 4.592, 21.893], [0.232, 6.763, 23.141], [7.225, 3.667, 20.326], [7.246, 5.579, 21.394], [0.247, 3.761, 20.264], [1.564, 9.665, 19.19], [2.004, 4.353, 13.061], [5.48, 9.687, 21.862], [7.297, 0.409, 18.722], [6.118, 4.597, 14.886], [2.177, 2.637, 16.646], [8.714, 7.741, 19.165], [5.524, 2.65, 20.803], [1.977, 8.018, 23.003], [5.456, 1.461, 19.011], [8.61, 7.145, 17.247], [0.288, 1.232, 20.622], [8.984, 7.111, 21.196], [8.975, 9.682, 21.877], [2.098, 7.719, 19.144], [8.957, 1.766, 18.899], [8.067, 9.236, 16.223], [1.43, 2.988, 11.118], [0.165, 1.717, 13.998], [4.582, 9.918, 14.996], [9.316, 7.602, 13.641], [3.814, 4.909, 14.415], [4.864, 4.169, 12.419], [0.037, 5.786, 17.122], [2.047, 7.255, 17.16], [5.14, 2.032, 14.638], [5.633, 3.17, 16.96], [2.627, 1.447, 14.917], [5.83, 8.658, 13.456], [8.881, 0.852, 12.842], [3.81, 7.312, 14.097]]}, "run_times": ["melt and quench of 2 cells with the learned potential PET-MAD, 64 runs (160 atoms): 2,224 to 5,007 s each on 4 vCPUs (AMD EPYC, Intel Xeon).", "r²SCAN relaxation, 128 runs (160 atoms): 94 to 841 s each on 16 vCPUs (AMD EPYC, Intel Xeon).", "HSE06 single point, 4 runs (160 atoms): 440 to 697 s each on 16 vCPUs (AMD EPYC, Intel Xeon)."]}